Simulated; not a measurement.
{"formula": "Ag8GeS6", "space_group": "Pna2_1", "property": "self-trapping of a carrier as a small polaron", "of": {"carrier": "electron"}, "method": {"name": "r²SCAN supercell at one k-point, searched from several distortions in PBEsol, with the carrier's self-interaction avoided by taking its energy from an orbital of the distorted, neutral cell and its forces from a run with a twentieth of it", "program": "VASP 6.6.1, with our DFT code for the permittivities", "known_error": "In 34 cases in oxides and halides, of which only three were free holes, it agreed with measurement on whether a carrier traps itself."}, "notes": ["A starting distortion around a single atom was calculated for Ag, and for no other element. A lower state may have been missed, since the starting structures covered three of the eight sites of Ag.", "Only a few of the crystal's bonds and sites were distorted, so a trap elsewhere isn't ruled out.", "The remaining notes are on the crystal's structure and ground state.", "r²SCAN puts Cu's and Ag's filled d levels too high, so such a compound's gap is typically 0.6 to 1.1 eV too narrow, and can close."], "values": {"trapping_energy_eV": 0.0}, "structure": {"cell": {"a": 15.187, "b": 7.489, "c": 10.618}, "sites": [["Ag", "4a", 0.0137, 0.0175, 0], ["Ag", "4a", 0.059, 0.2337, 0.2236], ["Ag", "4a", 0.0683, 0.5725, 0.9048], ["Ag", "4a", 0.0911, 0.6064, 0.5825], ["Ag", "4a", 0.1324, 0.2698, 0.7582], ["Ag", "4a", 0.2234, 0.0057, 0.9714], ["Ag", "4a", 0.2305, 0.8765, 0.5755], ["Ag", "4a", 0.2407, 0.6353, 0.7945], ["Ge", "4a", 0.1234, 0.7317, 0.2372], ["S", "4a", 0.004, 0.7274, 0.1164], ["S", "4a", 0.1139, 0.8259, 0.7549], ["S", "4a", 0.1204, 0.2709, -0.0056], ["S", "4a", 0.1217, 0.4942, 0.3631], ["S", "4a", 0.1276, 0.9727, 0.3612], ["S", "4a", 0.2402, 0.7286, 0.1125]], "relaxed_in": "r²SCAN", "starting_structure": "a measured one from the Crystallography Open Database"}, "ground_state": {"method": "r²SCAN", "program": "our DFT code", "energy_above_hull_meV_per_atom": 0, "magnetic_order": "none"}, "notes_on_the_results": {"notes": ["The supercell has 120 atoms, and its images lie 13.0 Å apart. In that cell, at one mean-value k-point, away from Γ, VASP relaxed four starting distortions with PBEsol, in which none bound the electron, and then the likeliest of them with r²SCAN. In r²SCAN, at that k-point, the undistorted cell's lowest empty orbital is 51% on Ag and 45% on S, counting only what lies within spheres about the atoms, which would miss much of it if it is s-like.", "No self-trapped electron was found. From the likeliest starting structure it spread too far to count as localised in both functionals, even when the forces that it exerts on the atoms were artificially increased. So the trapping energy is given as 0. A large polaron, wider than the cell, isn't ruled out."]}, "run_times": {"this_property": ["Our DFT code, r²SCAN single point (60 atoms, 12 k-points): 22 s on 16 vCPUs (AMD EPYC).", "Our DFT code, r²SCAN DFPT Γ-point phonons, permittivity and Born charges with their ground state (60 atoms, 24 k-points, 90-point k-mesh for the density and further k-points of its own for the field's response): 20 min on 32 vCPUs (AMD EPYC)."]}}